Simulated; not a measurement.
{"formula": "HfTiO4", "space_group": "P2/c", "property": "shifts of the vibrations at Γ with pressure", "method": {"name": "harmonic modes at Γ, from force constants by perturbation theory in r²SCAN, in cells with 2% less and more volume, with the shape and atoms relaxed", "program": "The DFT code, with our own scripts for the modes and their slopes", "known_error": "In our tests on 14 insulators without moments, half of 62 measured slopes, all under 10 cm⁻¹ per GPa, were met within 0.4, and nine in ten within 1.1."}, "notes": ["A Grüneisen parameter is −d ln ν/d ln V, and a slope is that times the frequency over the bulk modulus, both at zero pressure and 0 K.", "In our tests, two codes' Grüneisen parameters differed by up to 0.15 for lines above 170 cm⁻¹, and mostly by up to 0.4 for those from 90 to 150, and none under 90 was compared. For a line near 90 cm⁻¹ that pressure softens fast, they were −5.9 and −4.4.", "Polar modes are taken at their transverse frequencies.", "The cell's angles change too, so the axes' changes needn't add up to the volume's.", "The values leave out spin–orbit coupling.", "The remaining notes are on the crystal's structure and ground state.", "In a wide-gap oxide of Ti, V, Nb, Ta, Mo or W, the gap in r²SCAN is typically 0 to 15% below the measured edge of absorption, by our tests."], "structure": {"cell": {"a": 4.884, "b": 5.163, "c": 5.021, "beta": 97}, "sites": [["Hf", "2e", 0, 0.2369, 0.25], ["Ti", "2f", 0.5, 0.6971, 0.25], ["O", "4g", 0.2377, 0.0764, 0.5902], ["O", "4g", 0.2544, 0.4355, 0.9944]], "relaxed_in": "r²SCAN", "starting_structure": "a calculated one from the Alexandria database"}, "values": {"highest_mode_slope_cm-1_per_GPa": 3.5, "highest_mode_gruneisen_parameter": 0.79, "least_gruneisen_parameter_of_modes_from_50_cm-1": null, "modes": [{"frequency_cm-1": 107, "symmetry": "Bg", "allowed_in": "Raman", "gruneisen_parameter": 7.2, "slope_cm-1_per_GPa": 4.3, "kinetic_energy_and_motion": "Hf 91%"}, {"frequency_cm-1": 130, "symmetry": "Ag", "allowed_in": "Raman", "gruneisen_parameter": 7.2, "slope_cm-1_per_GPa": 5.2, "kinetic_energy_and_motion": "Hf 75%"}, {"frequency_cm-1": 133, "symmetry": "Bu", "allowed_in": "infrared", "gruneisen_parameter": 21.5, "slope_cm-1_per_GPa": 15.9, "kinetic_energy_and_motion": "O 79%, Hf 18%"}, {"frequency_cm-1": 135, "symmetry": "Bg", "allowed_in": "Raman", "gruneisen_parameter": 2.6, "slope_cm-1_per_GPa": 2.0, "kinetic_energy_and_motion": "Hf 92%"}, {"frequency_cm-1": 183, "symmetry": "Au", "allowed_in": "infrared", "gruneisen_parameter": 5.49, "slope_cm-1_per_GPa": 5.6, "kinetic_energy_and_motion": "Ti 40%, Hf 34%, O 27%"}, {"frequency_cm-1": 188, "symmetry": "Ag", "allowed_in": "Raman", "gruneisen_parameter": null, "slope_cm-1_per_GPa": null, "kinetic_energy_and_motion": "O 88%"}, {"frequency_cm-1": 202, "symmetry": "Bu", "allowed_in": "infrared", "gruneisen_parameter": 2.7, "slope_cm-1_per_GPa": 3.0, "kinetic_energy_and_motion": "O 54%, Hf 30%, Ti 16%"}, {"frequency_cm-1": 223, "symmetry": "Bu", "allowed_in": "infrared", "gruneisen_parameter": -2.31, "slope_cm-1_per_GPa": -2.9, "kinetic_energy_and_motion": "O 56%, Ti 38%"}, {"frequency_cm-1": 231, "symmetry": "Bg", "allowed_in": "Raman", "gruneisen_parameter": 2.25, "slope_cm-1_per_GPa": 2.9, "kinetic_energy_and_motion": "O 53%, Ti 47%"}, {"frequency_cm-1": 260, "symmetry": "Bg", "allowed_in": "Raman", "gruneisen_parameter": 1.27, "slope_cm-1_per_GPa": 1.8, "kinetic_energy_and_motion": "Ti 60%, O 37%"}, {"frequency_cm-1": 268, "symmetry": "Ag", "allowed_in": "Raman", "gruneisen_parameter": null, "slope_cm-1_per_GPa": null, "kinetic_energy_and_motion": "O 85%"}, {"frequency_cm-1": 273, "symmetry": "Au", "allowed_in": "infrared", "gruneisen_parameter": null, "slope_cm-1_per_GPa": null, "kinetic_energy_and_motion": "O 96%"}, {"frequency_cm-1": 315, "symmetry": "Bu", "allowed_in": "infrared", "gruneisen_parameter": null, "slope_cm-1_per_GPa": null, "kinetic_energy_and_motion": "O 91%"}, {"frequency_cm-1": 316, "symmetry": "Au", "allowed_in": "infrared", "gruneisen_parameter": null, "slope_cm-1_per_GPa": null, "kinetic_energy_and_motion": "O 85%"}, {"frequency_cm-1": 360, "symmetry": "Ag", "allowed_in": "Raman", "gruneisen_parameter": 2.35, "slope_cm-1_per_GPa": 4.7, "kinetic_energy_and_motion": "Ti 58%, O 36%"}, {"frequency_cm-1": 365, "symmetry": "Bu", "allowed_in": "infrared", "gruneisen_parameter": null, "slope_cm-1_per_GPa": null, "kinetic_energy_and_motion": "O 48%, Ti 42%; stretches Ti–O"}, {"frequency_cm-1": 398, "symmetry": "Bg", "allowed_in": "Raman", "gruneisen_parameter": 2.78, "slope_cm-1_per_GPa": 6.2, "kinetic_energy_and_motion": "O 94%"}, {"frequency_cm-1": 414, "symmetry": "Bg", "allowed_in": "Raman", "gruneisen_parameter": 0.52, "slope_cm-1_per_GPa": 1.2, "kinetic_energy_and_motion": "Ti 59%, O 29%"}, {"frequency_cm-1": 423, "symmetry": "Ag", "allowed_in": "Raman", "gruneisen_parameter": 0.28, "slope_cm-1_per_GPa": 0.7, "kinetic_energy_and_motion": "O 95%; stretches Ti–O"}, {"frequency_cm-1": 425, "symmetry": "Au", "allowed_in": "infrared", "gruneisen_parameter": 2.02, "slope_cm-1_per_GPa": 4.8, "kinetic_energy_and_motion": "O 78%, Ti 22%"}, {"frequency_cm-1": 429, "symmetry": "Bu", "allowed_in": "infrared", "gruneisen_parameter": 0.46, "slope_cm-1_per_GPa": 1.1, "kinetic_energy_and_motion": "O 82%, Ti 16%"}, {"frequency_cm-1": 475, "symmetry": "Bg", "allowed_in": "Raman", "gruneisen_parameter": 1.75, "slope_cm-1_per_GPa": 4.6, "kinetic_energy_and_motion": "O 98%"}, {"frequency_cm-1": 522, "symmetry": "Bg", "allowed_in": "Raman", "gruneisen_parameter": 0.74, "slope_cm-1_per_GPa": 2.1, "kinetic_energy_and_motion": "O 97%"}, {"frequency_cm-1": 529, "symmetry": "Ag", "allowed_in": "Raman", "gruneisen_parameter": null, "slope_cm-1_per_GPa": null, "kinetic_energy_and_motion": "O 99%"}, {"frequency_cm-1": 536, "symmetry": "Bu", "allowed_in": "infrared", "gruneisen_parameter": 1.91, "slope_cm-1_per_GPa": 5.7, "kinetic_energy_and_motion": "O 66%, Ti 33%; stretches Ti–O"}, {"frequency_cm-1": 577, "symmetry": "Au", "allowed_in": "infrared", "gruneisen_parameter": 1.1, "slope_cm-1_per_GPa": 3.5, "kinetic_energy_and_motion": "O 94%; stretches Ti–O"}, {"frequency_cm-1": 601, "symmetry": "Bu", "allowed_in": "infrared", "gruneisen_parameter": 1.82, "slope_cm-1_per_GPa": 6.1, "kinetic_energy_and_motion": "O 81%, Ti 18%; stretches Ti–O"}, {"frequency_cm-1": 654, "symmetry": "Au", "allowed_in": "infrared", "gruneisen_parameter": 1.05, "slope_cm-1_per_GPa": 3.8, "kinetic_energy_and_motion": "O 100%"}, {"frequency_cm-1": 662, "symmetry": "Ag", "allowed_in": "Raman", "gruneisen_parameter": 1.57, "slope_cm-1_per_GPa": 5.8, "kinetic_energy_and_motion": "O 92%; stretches Ti–O"}, {"frequency_cm-1": 674, "symmetry": "Bg", "allowed_in": "Raman", "gruneisen_parameter": 1.26, "slope_cm-1_per_GPa": 4.7, "kinetic_energy_and_motion": "O 91%; stretches Ti–O"}, {"frequency_cm-1": 689, "symmetry": "Bg", "allowed_in": "Raman", "gruneisen_parameter": 1.51, "slope_cm-1_per_GPa": 5.8, "kinetic_energy_and_motion": "O 95%; stretches Ti–O"}, {"frequency_cm-1": 733, "symmetry": "Au", "allowed_in": "infrared", "gruneisen_parameter": 1.01, "slope_cm-1_per_GPa": 4.1, "kinetic_energy_and_motion": "O 100%; stretches Ti–O"}, {"frequency_cm-1": 791, "symmetry": "Ag", "allowed_in": "Raman", "gruneisen_parameter": 0.79, "slope_cm-1_per_GPa": 3.5, "kinetic_energy_and_motion": "O 95%; stretches Ti–O"}], "bulk_modulus_GPa": 179, "percent_change_of_axes_for_1_percent_of_volume": {"a": 0.13, "b": 0.75, "c": 0.08}}, "measured": ["Measured on HfTiO4 (columbite-type (alpha-PbO2), disordered cations, Pbcn): bulk modulus 147 GPa (ceramic, 300 K, high-pressure x-ray diffraction)."], "ground_state": {"method": "r²SCAN", "program": "dft", "energy_above_hull_meV_per_atom": 17, "magnetic_order": "none"}, "notes_on_the_results": {"notes": ["The lines at 188, 268, 273, 315, 316, 365 and 529 cm⁻¹ move too unevenly on the two sides to have a single slope. Squeezing and stretching give Grüneisen parameters of 1.63 and −4.01 at 188 cm⁻¹; 0.09 and −1.78 at 268 cm⁻¹; 0.43 and −1.43 at 273 cm⁻¹; 0.11 and −0.84 at 315 cm⁻¹; 0.18 and −0.41 at 316 cm⁻¹; 1.14 and 0.60 at 365 cm⁻¹; 0.16 and −0.25 at 529 cm⁻¹. Any other figure for such a line is the mean of the two sides', and counts as no value.", "A separate calculation of its harmonic spectrum, by frozen waves, found no imaginary mode at its own wavevectors."]}, "run_times": {"this_property": ["r²SCAN relaxation in a fixed cell, 9 runs (12 atoms, 300 k-points): from 13 s (4 steps) to 28 s (6 steps) on 16 vCPUs (AMD EPYC), summing to 2.9 min.", "r²SCAN DFPT Γ-point phonons with their ground state, 3 runs (12 atoms, 90 k-points): 20 to 28 s each on 16 vCPUs (AMD EPYC), summing to 72 s.", "Together these used 65 vCPU-minutes."]}}